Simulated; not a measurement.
{"formula": "SI2O6", "space_group": "C2/c", "property": "point defect", "of": {"defect": "C on O's site", "site": ["O", "8f", 0.0215, 0.3615, 0.1471]}, "method": {"name": "HSE06 supercell at one k-point, with the atoms held where r²SCAN+rVV10 left them after a search in PBEsol, and corrected for its size", "program": "VASP 6.6.1, with our DFT code for the band gap and the permittivities, our DFT code for the search for higher spins, and pydefect 0.10.1 for the correction"}, "notes": ["Only the nearest neighbours are listed, so longer bonds may be left out.", "The remaining notes are on the crystal's structure and ground state.", "The gap in r²SCAN+rVV10 is typically 20 to 30% too narrow, by our tests."], "caution": "Some of these results are doubtful; see the notes after them.", "values": {"host_band_gap_eV": 3.08, "stable_charges": [0, -1, -2], "further_charges_may_be_stable": true, "transition_levels": [{"charges": "0/-1", "above_valence_band_eV": 1.44, "below_conduction_band_eV": 1.64}, {"charges": "-1/-2", "above_valence_band_eV": null, "below_conduction_band_eV": null}]}, "structure": {"cell": {"a": 15.198, "b": 4.681, "c": 9.826, "beta": 125.14}, "sites": [["S", "4e", 0, 0.1852, 0.25], ["I", "8f", 0.1635, 0.2898, 0.7531], ["O", "8f", 0.0215, 0.3615, 0.1471], ["O", "8f", 0.0947, 0.0025, 0.3686], ["O", "8f", 0.2159, 0.4902, 0.1417]], "relaxed_in": "r²SCAN+rVV10", "starting_structure": "a calculated one from the Materials Project"}, "ground_state": {"method": "r²SCAN+rVV10", "program": "our DFT code", "energy_above_hull_meV_per_atom": 0, "magnetic_order": "none"}, "notes_on_the_results": {"notes": ["Charges from 0 to −2 were calculated, in a supercell of 54 atoms whose images lie 9.8 Å apart. There, at one mean-value k-point, away from Γ, VASP relaxed eleven defect structures with PBEsol, and then, with r²SCAN+rVV10, the best at each charge that the defect held. A relaxation stops, often at its first step in the second functional, once it is predicted to gain under 4 meV more in the first or 8 meV in the second, and that gain is counted. One that runs out of steps may have up to 50 meV left. The size correction (after Kumagai and Oba) uses a static permittivity of 4 to 47 by axis. Of three sites it is on the one that is lowest at a charge of −2, by 0.27 and 1.19 eV in PBEsol. Its other charges were started only there, and on another site its levels may differ.", "VASP then ran HSE06 on four of the defect's structures and on the perfect cell, with the atoms held. Those are the states that were stable in r²SCAN or might become so, and the hybrid hasn't tested any other charge. The valence-band top is the perfect cell's highest level, moved by r²SCAN's step from its k-point to the true top, and the gap of 3.1 eV is HSE06's by our DFT code. These values leave out spin–orbit coupling, which narrows the ground state's gap by 0.10 eV.", "As the Fermi level rises through the gap, the defect's charge goes from 0 to −1, then −2. (0/−1) lies 1.44 eV above the valence-band top and 1.64 eV below the conduction-band bottom. No positive state was found to be stable in the gap.", "At a charge of −2, it has 1 S at 1.71 Å and 2 I at 2.01 to 2.06 Å, where O had 1 S at 1.48 Å, and one I atom has moved 1.1 Å towards the defect's site. At a charge of −1, with one unpaired electron and 64% of the atoms' spin on one C, it has 1 S at 1.71 Å and 2 I at 2.08 to 2.11 Å, where O had 1 S at 1.48 Å, and lies 1.4 Å off the site, and one O atom has moved 1.2 Å away from the defect's site. At a charge of 0, it has 1 S at 1.75 Å and 2 I at 2.08 Å, where O had 1 S at 1.48 Å, and lies 1.5 Å off the site, and one O atom has moved 1.2 Å away from the defect's site.", "Where a closed shell's last filled and first empty orbitals lay close in energy and were at least partly localised, our DFT code relaxed it in r²SCAN+rVV10 both without spin and as a triplet. For the charge of 0, where they lay 0.77 eV apart, the triplet lies 0.23 eV higher than the closed shell. Our DFT code then ran HSE06 on both spins, each held at its own structure in r²SCAN+rVV10. In HSE06 the triplet at 0 is 0.25 eV higher than the closed shell. No state with opposed spins and no net moment was sought.", "At a charge of 0, HSE06 leaves a force of 0.9 eV/Å, net of any in the perfect cell, on an atom, so that state might gain up to some tenths of an eV by relaxing.", "No run was made at a positive charge, since the search stops where PBEsol shows no level of the defect's own for more holes, so such a state isn't ruled out.", "HSE06 often makes so wide a gap too narrow, by a few tenths of an eV or, in the widest, by over 2 eV, so levels may lie further from one edge or both than is given, and one just inside the true gap may be missed.", "At one or more charges, the potentials at the distant atoms, on which the correction for the supercell's size is aligned, disagree among themselves. So that correction is unusually uncertain there, and the values that it's likeliest to spoil aren't given."], "on_the_method": {"known_error": "Only two deep acceptors' levels were checked, which were 0.06 and 0.13 eV deeper than measured."}}, "run_times": {"this_property": ["Our DFT code, r²SCAN single point (18 atoms, 40 k-points): 10 s on 4 vCPUs (AMD EPYC).", "Our DFT code, r²SCAN single point (18 atoms, 135 k-points): 12 s on 16 vCPUs (AMD EPYC).", "Our DFT code, r²SCAN single point with band energies (18 atoms, 40 k-points, bands at 86 k-points): 11 s on 16 vCPUs (AMD EPYC).", "Our DFT code, r²SCAN single point with band energies, 2 runs (18 atoms, 40 k-points): 13 s (bands at 18 k-points) and 17 s (bands at 26 k-points) on 4 vCPUs (AMD EPYC).", "Our DFT code, HSE06 single point with band energies (18 atoms, 45 k-points, bands at 5 k-points): 2.6 min on 16 vCPUs (AMD EPYC).", "Our DFT code, r²SCAN single point with band energies (18 atoms, 81 k-points, bands at 4 k-points): 16 s on 4 vCPUs (AMD EPYC).", "Our DFT code, r²SCAN DFPT Γ-point phonons, permittivity and Born charges with their ground state (18 atoms, 60 k-points, further k-points of its own for the field's response): 72 s on 16 vCPUs (AMD EPYC).", "Our DFT code, r²SCAN DFPT Γ-point phonons with their ground state (18 atoms, 225 k-points): 93 s on 16 vCPUs (AMD EPYC).", "pydefect, finite-size charge corrections, 18 runs: 2 to 11 s each on 4 vCPUs, summing to 77 s.", "Our DFT code, r²SCAN+rVV10 relaxation of a supercell's atoms, to compare its spins, 2 runs (54 atoms, 1 k-point): 3.1 min (4 steps) and 12 min (spin-polarised, 12 steps) on 4 vCPUs (Intel Xeon).", "Our DFT code, HSE06 single point of a supercell, to compare its spins, 2 runs (54 atoms, 1 k-point): 88 s and 7.2 min (spin-polarised) on 4 vCPUs (Intel Xeon).", "Its runs, timed or not, include those on the perfect crystal, and the semilocal search for the defect's structures."]}}